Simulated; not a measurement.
{"formula": "Y4Ti2Nb2O15", "space_group": "Imm2", "property": "dielectric response", "method": {"name": "r²SCAN perturbation theory, at 0 K", "program": "dft", "known_error": "In our tests against measurements, in r²SCAN, electronic permittivities over 5, in transition metals' compounds, were typically 16% too high (12 crystals)."}, "notes": ["The indices and the reflectance, at normal incidence, hold well below the gap and above the vibrations, and the polarisability is by Clausius and Mossotti's relation. A single permittivity is a mean over directions, and the single index and the reflectance follow from the mean electronic permittivity. The principal indices are listed lowest first, and the birefringence is their spread.", "Tensors have x along a and y in the plane of a and b, and a Born tensor is that of the atom at its site's listed position, with a row for each direction of the field. An element's sites are numbered in the structure's order.", "The listed frequencies are harmonic, at Γ and transverse, with each degenerate set given once, and a negative one is imaginary. Stability away from Γ wasn't calculated.", "The remaining notes are on the crystal's structure and ground state.", "In a wide-gap oxide of Ti, V, Nb, Ta, Mo or W, the gap in r²SCAN is typically 0 to 15% below the measured edge of absorption, by our tests."], "caution": "Some of these results are doubtful; see the notes after them.", "values": {"static_permittivity": null, "electronic_permittivity": 5.46, "ionic_permittivity": null, "refractive_index": 2.34, "principal_refractive_indices": [2.306, 2.321, 2.382], "birefringence": 0.076, "reflectance_below_the_gap": 0.16, "electronic_polarisability_Å3_per_formula_unit": 37.9, "static_permittivity_tensor": null, "electronic_permittivity_tensor": [[5.67, 0, 0], [0, 5.39, 0], [0, 0, 5.32]], "born_charges_e": [{"site": "Y1", "mean": 3.95, "tensor": [[3.95, 0, 0.1], [0, 3.87, 0], [0.02, 0, 4.03]]}, {"site": "Y2", "mean": 3.94, "tensor": [[4.06, 0, 0], [0, 3.93, 0.13], [0, 0.05, 3.81]]}, {"site": "Ti", "mean": 5.9, "tensor": [[6.7, 0, -0.06], [0, 5.59, 0], [-0.12, 0, 5.41]]}, {"site": "Nb", "mean": 6.89, "tensor": [[6.84, 0, 0], [0, 7.1, 0.43], [0, 0.49, 6.72]]}, {"site": "O1", "mean": -2.7, "tensor": [[-2.58, 0, 0], [0, -2.85, 0], [0, 0, -2.67]]}, {"site": "O2", "mean": -2.91, "tensor": [[-4.12, 0, 0], [0, -1.89, 0], [0, 0, -2.72]]}, {"site": "O3", "mean": -2.26, "tensor": [[-1.95, 0, 0], [0, -2.63, 0], [0, 0, -2.2]]}, {"site": "O4", "mean": -2.65, "tensor": [[-1.94, 0, 0], [0, -3.55, 0], [0, 0, -2.47]]}, {"site": "O5", "mean": -2.95, "tensor": [[-5.29, 0, 0], [0, -1.69, 0], [0, 0, -1.88]]}, {"site": "O6", "mean": -2.63, "tensor": [[-2.71, 0, 0], [0, -2.53, 0], [0, 0, -2.64]]}, {"site": "O7", "mean": -2.95, "tensor": [[-1.78, 0, 0], [0, -4.97, 0], [0, 0, -2.1]]}, {"site": "O8", "mean": -2.82, "tensor": [[-3.11, -0.6, -1.17], [-0.7, -2.24, -0.92], [-1.25, -0.88, -3.09]]}, {"site": "O9", "mean": -2.76, "tensor": [[-2.57, 0.2, 0.69], [0.13, -2.97, -0.62], [0.65, -0.55, -2.72]]}], "infrared_active_frequencies_cm-1": [-63, 68, 71, 99, 109, 121, 135, 150, 151, 171, 174, 182, 191, 194, 228, 259, 264, 269, 282, 283, 293, 302, 313, 314, 322, 326, 350, 371, 386, 399, 400, 404, 409, 414, 442, 442, 452, 461, 465, 485, 504, 513, 527, 529, 529, 560, 562, 572, 588, 614, 651, 670, 684, 714, 743, 755], "permittivity_that_each_adds": null, "other_optical_frequencies_cm-1": [97, 128, 147, 236, 274, 323, 388, 502, 540, 593], "highest_polar_longitudinal_frequency_cm-1": 764}, "structure": {"cell": {"a": 7.14, "b": 7.277, "c": 10.229}, "sites": [["Y", "4c", 0.2483, 0, 0], ["Y", "4d", 0, 0.2446, 0.2443], ["Ti", "4c", 0.2346, 0, 0.5086], ["Nb", "4d", 0, 0.2377, 0.7444], ["O", "2a", 0, 0, 0.1256], ["O", "2a", 0, 0, 0.4001], ["O", "2a", 0, 0, 0.6341], ["O", "2a", 0, 0, 0.8606], ["O", "2b", 0, 0.5, 0.0658], ["O", "2b", 0, 0.5, 0.3688], ["O", "2b", 0, 0.5, 0.6688], ["O", "8e", 0.2024, 0.3008, 0.8626], ["O", "8e", 0.2293, 0.2295, 0.6117]], "relaxed_in": "r²SCAN", "starting_structure": "a calculated one from the Alexandria database"}, "ground_state": {"method": "r²SCAN", "program": "dft", "energy_above_hull_meV_per_atom": 66, "magnetic_order": "none"}, "notes_on_the_results": {"notes": ["The static permittivity is too unsure to count as a result. A vibration at Γ is imaginary, at 63i cm⁻¹, so in r²SCAN the crystal would distort, unless zero-point motion or heat holds it. The ions' response holds only at a minimum. Moving the atoms along the vibration at 63i cm⁻¹ would lower the space group to Cm. From the electrons and the real vibrations alone, the static permittivity would be 32.8 along a, 151 along b and 33.7 along c, with a mean of 72.7. That leaves out a polar vibration that came out imaginary or at zero, so a real crystal's value may be far higher for a field along that vibration's dipole.", "The lowest optical vibration's kinetic energy is 71% Ti and 25% O, and the highest one's 99% O."]}, "run_times": {"this_property": ["r²SCAN DFPT Γ-point phonons, permittivity and Born charges with their ground state (23 atoms, 48 k-points, further k-points of its own for the field's response): 98 s on 16 vCPUs (Intel Xeon)."]}}